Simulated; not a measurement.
{"material": "amorphous SiO₂/largely crystalline HfO₂ with an oxide layer of 50% Ca and 50% Ta", "family": "dipole layers between amorphous silica and largely crystalline hafnia", "design": {"dopant": "Ta", "codopant": "Ca", "share": 50}, "added_cations_1e14_per_cm2": {"Ca": 3.63, "Ta": 3.63}, "method": "Learned potentials made this structure. NEP89 quenched the two films, and PET-MAD relaxed them, and then, with every mass set to 25 u, melted the middle of the stack at 5000 K, held it at 3200 K for 4.5 ps, cooled it to 1400 K in 9 ps and then to 100 K, and relaxed it. r²SCAN at 500 eV (PAW, Γ point, dipole correction) then relaxed it for up to 12 steps, towards 0.12 eV/Å. Atoms tagged 0 stayed where the potentials put them, and those tagged 2 moved as one body. The undoped stacks' and crystalline oxides' values were calculated beforehand in the DFT code, with the same PAW files. A threshold shift is the vacuum step of a blank, which is the same stack with a layer of HfO₂, less this stack's.", "check_against_measurements": "This method missed its check: for six elements, differences between mean shifts were 0.32 V off, where 0.25 was allowed and predicting no change gives 0.44. That supports a large change's direction, and not its size. The other quantities are unchecked. No measured shift was compared for Ca.", "limits": "There is no silicon channel, gate metal or fixed charge, and the layer was put at the interface by hand. The potentials have no explicit long-range electrostatics. PET-MAD's energies favour large dipoles more than r²SCAN's do, so it probably exaggerates differences between layers. The slab's free faces can set its gap. The melt's height is fixed by an assumed volume for each oxide, which the added thickness mostly repeats.", "note": "This is one small glass. Its step scatters from glass to glass by 0.6 to 1.2 V, depending on the layer, so only the mean of many is a prediction. A state's shares are as the DFT code divides it among the atoms, and another division would give other shares.", "zero_of_the_shifts": "The blank only adds HfO₂ to HfO₂, which should shift nothing, yet its vacuum step lies 0.26 ± 0.05 V from that of the stack with no layer, for an unknown cause. So the zero of these shifts is unsure by about that much, and those from the blank were mostly more negative than the measured ones.", "threshold_shift_of_all_cells_V": {"mean": -0.554, "standard_error": 0.076, "cells": 128, "mean_from_the_stack_with_no_layer": -0.289}, "r2SCAN": {"vacuum_step_hafnia_less_silica_eV": -1.677, "slab_gap_eV": 3.356, "highest_filled_state_shares": {"Si": 0.05, "O": 0.94, "Hf": 0.0, "Ca": 0.01, "Ta": 0.0}, "lowest_empty_state_shares": {"Si": 0.0, "O": 0.35, "Hf": 0.16, "Ca": 0.0, "Ta": 0.48}, "threshold_shift_V": 0.204, "largest_force_left_eV_per_angstrom": 0.064, "dopants": {"Ca": {"effective_coordination_number": 4.39, "oxygen_bond_angstrom": 2.324, "share_of_its_oxygens_on_Si": 0.65, "share_of_its_oxygens_on_Hf": 0.41}, "Ta": {"effective_coordination_number": 5.1, "oxygen_bond_angstrom": 1.955, "share_of_its_oxygens_on_Si": 0.14, "share_of_its_oxygens_on_Hf": 0.76}}, "Si_O_Si_bridges": 42, "oxygens_on_one_Si": 12, "O_O_bonds": 0}, "structure_from_the_learned_potentials": {"cell_angstrom": [10.5, 10.5, 29.0], "elements": "Si Si O O O O O Si O O Si O O O Si O O O Si O O Si Si O O O O Si O O O O Si O Si O Si O Si O O O O O Si O Si Si Si O O Si Si O O O O O O Si O O O O O Si O Si Si O Si O O O O Hf O Hf Hf Hf O O O O O O Hf Hf Hf O O O Hf Hf Hf O O O O O Hf O O O O Hf Hf O O Hf O Hf O O O Hf Hf O O O Hf Hf O O Hf O Hf Hf O Hf O Hf O O O O O O O O O O O O O Ca O O Ca Ta O O O O Ta O O O O Ca O Ta Ta Ca O O", "tags": "0001110101000000110010010001101100011110110111111000000001011011000101102221221221121121121221121121222211112222121212121211112221221111111122221111111111111111111111", "positions_angstrom": [[7.484, 8.54, 6.219], [7.099, 0.85, 6.208], [1.597, 6.34, 5.877], [5.512, 9.125, 11.863], [9.116, 8.264, 14.042], [8.002, 10.428, 11.824], [4.735, 9.194, 8.886], [2.881, 3.612, 11.513], [6.748, 2.186, 5.341], [2.685, 2.168, 10.617], [2.865, 2.581, 6.344], [6.34, 3.605, 7.452], [8.898, 7.745, 6.266], [1.711, 3.65, 5.907], [1.023, 4.974, 6.518], [5.766, 0.5, 7.107], [4.739, 7.031, 14.752], [9.792, 4.502, 9.714], [5.43, 6.338, 5.983], [4.28, 2.982, 5.704], [7.889, 2.682, 10.109], [6.027, 9.98, 8.358], [9.657, 0.68, 8.038], [1.677, 7.101, 13.017], [5.428, 6.012, 7.598], [2.886, 7.628, 7.834], [1.308, 4.886, 8.12], [5.419, 5.681, 15.447], [0.873, 6.261, 10.642], [9.919, 5.189, 6.327], [6.617, 0.061, 9.74], [10.293, 9.46, 11.792], [6.574, 5.019, 8.235], [10.076, 2.051, 8.832], [5.82, 3.424, 5.911], [3.39, 4.334, 10.111], [6.735, 9.554, 11.036], [5.554, 4.481, 14.386], [3.432, 7.764, 15.409], [6.456, 7.503, 5.553], [4.612, 5.716, 12.194], [10.263, 5.612, 13.327], [7.07, 8.876, 7.767], [2.13, 6.802, 15.686], [6.461, 3.327, 10.461], [6.426, 4.814, 9.793], [0.952, 5.882, 12.238], [5.126, 4.373, 12.827], [9.135, 9.515, 10.732], [3.097, 2.569, 7.944], [2.08, 8.963, 5.748], [1.762, 10.338, 6.578], [2.645, 7.499, 6.229], [8.332, 1.097, 7.228], [2.472, 10.2, 8.022], [7.482, 9.965, 5.407], [10.321, 6.966, 8.277], [2.625, 8.866, 10.263], [4.007, 6.961, 5.54], [0.347, 5.657, 9.228], [4.23, 6.088, 19.226], [2.395, 1.121, 5.823], [9.567, 10.1, 9.276], [5.208, 2.494, 9.753], [0.201, 0.15, 6.907], [9.241, 6.435, 7.156], [7.943, 5.784, 7.847], [9.511, 2.92, 10.095], [3.154, 8.936, 8.756], [3.399, 9.136, 14.515], [3.657, 2.857, 9.419], [5.884, 4.93, 5.255], [5.598, 4.177, 21.728], [5.6, 7.678, 21.722], [8.125, 0.684, 21.923], [0.299, 7.831, 19.647], [8.122, 7.682, 21.92], [4.341, 0.677, 23.306], [2.387, 2.187, 17.87], [9.591, 4.18, 23.318], [2.871, 7.674, 21.913], [1.579, 9.453, 20.1], [6.848, 7.647, 17.948], [0.351, 0.69, 21.724], [8.52, 2.571, 16.546], [1.725, 7.68, 18.24], [4.343, 4.176, 23.311], [5.408, 0.473, 19.539], [2.753, 9.529, 18.268], [5.631, 2.43, 23.686], [8.764, 0.898, 18.525], [0.347, 4.178, 21.735], [9.591, 7.681, 23.307], [0.179, 7.195, 14.661], [8.22, 2.925, 18.466], [3.192, 2.423, 23.74], [6.298, 0.035, 17.851], [6.972, 10.196, 14.398], [0.383, 9.432, 23.669], [9.548, 6.281, 16.131], [1.76, 9.428, 22.202], [0.349, 7.676, 21.724], [2.875, 0.681, 21.915], [3.192, 9.426, 23.727], [9.332, 4.759, 18.543], [10.494, 0.839, 19.662], [5.442, 4.274, 19.446], [3.505, 0.86, 18.999], [8.442, 5.936, 23.739], [9.595, 0.682, 23.309], [5.602, 0.688, 21.726], [1.755, 2.428, 22.214], [9.194, 7.446, 18.454], [5.631, 9.429, 23.673], [4.054, 3.28, 18.485], [7.007, 5.93, 22.211], [9.836, 1.121, 16.535], [8.123, 4.181, 21.932], [1.033, 5.844, 20.064], [3.193, 5.93, 23.737], [5.653, 7.576, 19.6], [7.01, 9.432, 22.21], [1.607, 2.478, 20.042], [6.897, 4.472, 18.048], [8.108, 9.391, 18.295], [9.584, 0.99, 14.408], [4.34, 7.675, 23.301], [1.755, 5.925, 22.214], [8.444, 9.431, 23.738], [2.846, 5.995, 17.717], [0.382, 5.932, 23.685], [7.007, 2.432, 22.216], [0.212, 2.49, 18.084], [6.533, 2.414, 19.812], [6.794, 9.391, 20.102], [1.06, 0.259, 17.97], [6.7, 5.922, 20.164], [3.887, 3.265, 12.711], [9.57, 9.489, 19.784], [9.477, 2.723, 20.157], [8.443, 2.43, 23.745], [5.631, 5.929, 23.678], [0.383, 2.427, 23.688], [2.872, 4.177, 21.929], [4.316, 9.106, 19.501], [1.529, 0.207, 11.098], [3.859, 8.236, 16.932], [1.936, 0.842, 13.258], [0.169, 2.829, 13.48], [0.378, 4.038, 19.55], [8.886, 9.823, 16.523], [0.843, 9.249, 15.19], [6.33, 3.557, 12.046], [1.251, 1.766, 15.783], [8.61, 10.023, 13.733], [10.19, 2.373, 11.428], [4.331, 5.334, 16.591], [7.912, 8.448, 10.553], [6.908, 6.036, 15.962], [3.813, 7.746, 12.057], [1.618, 4.344, 12.202], [2.035, 0.129, 14.934], [8.182, 6.104, 17.403], [5.401, 9.905, 15.9], [1.744, 4.365, 18.034], [3.285, 0.431, 16.519]]}, "structure_after_r2SCAN": {"cell_angstrom": [10.5, 10.5, 29.0], "elements": "Si Si O O O O O Si O O Si O O O Si O O O Si O O Si Si O O O O Si O O O O Si O Si O Si O Si O O O O O Si O Si Si Si O O Si Si O O O O O O Si O O O O O Si O Si Si O Si O O O O Hf O Hf Hf Hf O O O O O O Hf Hf Hf O O O Hf Hf Hf O O O O O Hf O O O O Hf Hf O O Hf O Hf O O O Hf Hf O O O Hf Hf O O Hf O Hf Hf O Hf O Hf O O O O O O O O O O O O O Ca O O Ca Ta O O O O Ta O O O O Ca O Ta Ta Ca O O", "tags": "0001110101000000110010010001101100011110110111111000000001011011000101102221221221121121121221121121222211112222121212121211112221221111111122221111111111111111111111", "positions_angstrom": [[7.484, 8.54, 6.219], [7.099, 0.85, 6.208], [1.597, 6.34, 5.877], [5.501, 9.254, 11.873], [9.199, 8.22, 13.964], [8.031, 10.534, 11.769], [4.735, 9.194, 8.886], [2.95, 3.636, 11.469], [6.748, 2.186, 5.341], [2.745, 2.189, 10.591], [2.865, 2.581, 6.344], [6.34, 3.605, 7.452], [8.898, 7.745, 6.266], [1.711, 3.65, 5.907], [1.023, 4.974, 6.518], [5.766, 0.5, 7.107], [4.844, 7.17, 14.561], [9.796, 4.521, 9.715], [5.43, 6.338, 5.983], [4.28, 2.982, 5.704], [7.924, 2.68, 10.111], [6.027, 9.98, 8.358], [9.657, 0.68, 8.038], [1.759, 7.135, 12.931], [5.428, 6.012, 7.598], [2.886, 7.628, 7.834], [1.308, 4.886, 8.12], [5.532, 5.847, 15.288], [0.915, 6.288, 10.592], [9.919, 5.189, 6.327], [6.618, 0.097, 9.715], [10.254, 9.546, 11.843], [6.574, 5.019, 8.235], [10.076, 2.051, 8.832], [5.82, 3.424, 5.911], [3.461, 4.344, 10.061], [6.739, 9.648, 11.053], [5.598, 4.561, 14.322], [3.566, 7.919, 15.249], [6.456, 7.503, 5.553], [4.62, 5.726, 12.112], [10.352, 5.626, 13.263], [7.07, 8.876, 7.767], [2.286, 6.938, 15.564], [6.495, 3.318, 10.442], [6.453, 4.809, 9.792], [1.032, 5.91, 12.172], [5.162, 4.408, 12.772], [9.11, 9.582, 10.747], [3.097, 2.569, 7.944], [2.08, 8.963, 5.748], [1.762, 10.338, 6.578], [2.645, 7.499, 6.229], [8.332, 1.097, 7.228], [2.472, 10.2, 8.022], [7.482, 9.965, 5.407], [10.321, 6.966, 8.277], [2.609, 8.895, 10.256], [4.007, 6.961, 5.54], [0.352, 5.664, 9.211], [4.294, 6.214, 19.062], [2.395, 1.121, 5.823], [9.606, 10.107, 9.288], [5.253, 2.483, 9.724], [0.201, 0.15, 6.907], [9.241, 6.435, 7.156], [7.943, 5.784, 7.847], [9.537, 2.938, 10.086], [3.154, 8.936, 8.756], [3.458, 9.267, 14.321], [3.707, 2.86, 9.392], [5.884, 4.93, 5.255], [5.684, 4.288, 21.46], [5.687, 7.789, 21.453], [8.212, 0.795, 21.654], [0.398, 7.945, 19.387], [8.209, 7.793, 21.651], [4.428, 0.788, 23.037], [2.46, 2.316, 17.596], [9.678, 4.291, 23.049], [2.958, 7.785, 21.644], [1.666, 9.578, 19.845], [6.932, 7.755, 17.711], [0.437, 0.801, 21.456], [8.595, 2.678, 16.318], [1.843, 7.82, 18.008], [4.429, 4.286, 23.043], [5.513, 0.596, 19.283], [2.871, 9.677, 18.056], [5.718, 2.54, 23.417], [8.84, 0.992, 18.281], [0.434, 4.289, 21.466], [9.678, 7.792, 23.038], [0.282, 7.237, 14.559], [8.308, 3.014, 18.234], [3.278, 2.534, 23.472], [6.388, 0.155, 17.592], [7.12, 10.212, 14.212], [0.47, 9.543, 23.4], [9.697, 6.285, 16.012], [1.846, 9.539, 21.933], [0.436, 7.787, 21.455], [2.962, 0.792, 21.647], [3.279, 9.536, 23.458], [9.394, 4.862, 18.372], [10.573, 0.943, 19.416], [5.52, 4.406, 19.178], [3.628, 1.011, 18.724], [8.528, 6.047, 23.471], [9.681, 0.792, 23.04], [5.689, 0.799, 21.458], [1.842, 2.539, 21.946], [9.282, 7.548, 18.232], [5.718, 9.54, 23.405], [4.108, 3.452, 18.224], [7.094, 6.041, 21.942], [9.922, 1.232, 16.314], [8.21, 4.292, 21.663], [1.176, 5.948, 19.78], [3.28, 6.041, 23.468], [5.724, 7.699, 19.344], [7.097, 9.543, 21.941], [1.695, 2.582, 19.775], [6.985, 4.574, 17.789], [8.197, 9.485, 18.036], [9.702, 1.075, 14.241], [4.427, 7.786, 23.032], [1.842, 6.036, 21.945], [8.531, 9.542, 23.469], [2.908, 6.092, 17.553], [0.468, 6.043, 23.417], [7.094, 2.542, 21.948], [0.25, 2.614, 17.849], [6.604, 2.533, 19.558], [6.895, 9.506, 19.834], [1.169, 0.405, 17.728], [6.802, 6.051, 19.885], [3.932, 3.291, 12.69], [9.67, 9.59, 19.516], [9.565, 2.8, 19.928], [8.53, 2.541, 23.476], [5.718, 6.04, 23.409], [0.47, 2.538, 23.42], [2.958, 4.288, 21.66], [4.402, 9.254, 19.312], [1.468, 0.295, 10.959], [4.016, 8.479, 16.725], [1.974, 0.977, 13.064], [0.23, 2.966, 13.431], [0.461, 4.135, 19.298], [9.001, 9.904, 16.268], [0.907, 9.373, 15.004], [6.356, 3.562, 12.023], [1.316, 1.934, 15.565], [8.794, 10.02, 13.659], [10.264, 2.39, 11.387], [4.492, 5.562, 16.491], [7.897, 8.503, 10.59], [7.05, 6.184, 15.722], [3.868, 7.799, 11.973], [1.689, 4.381, 12.133], [2.097, 0.255, 14.72], [8.259, 6.194, 17.212], [5.454, 10.218, 15.596], [1.786, 4.457, 17.754], [3.363, 0.656, 16.253]]}, "run_times": ["melt and quench of 2 cells with the learned potential PET-MAD, 64 runs (166 atoms): 2,098 to 5,606 s each on 4 vCPUs (AMD EPYC, Intel Xeon).", "r²SCAN relaxation, 128 runs (166 atoms): 123 to 838 s each on 16 vCPUs (AMD EPYC, Intel Xeon).", "HSE06 single point, 4 runs (166 atoms): 647 to 908 s each on 16 vCPUs (AMD EPYC, Intel Xeon)."]}